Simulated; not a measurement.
{"property": "XPS core-level shifts at a defect", "host": "Hf₀.₅Zr₀.₅O₂ in hafnia's polar orthorhombic form, with Hf and Zr in alternate (001) planes", "formula": "HfZrO4", "space_group": "Pc", "defect": "an interstitial N", "symbol": "N_i(+3)", "charge": 3, "series": ["Core-level shifts of N in Hf₀.₅Zr₀.₅O₂ in hafnia's polar orthorhombic form, with Hf and Zr in alternate (001) planes", "Core-level shifts of the host's atoms around an interstitial guest in Hf₀.₅Zr₀.₅O₂ in hafnia's polar orthorhombic form, with Hf and Zr in alternate (001) planes"], "method": "Every value is calculated by DFT, and not measured, in the plane-wave PAW program VASP 6.6.1. The cell has 144 sites, on a lattice from r²SCAN in our DFT code, with one mean-value k-point, a cutoff of 410 eV and the PAW files Hf_sv_GW, N, O and Zr_sv. The start is the lowest state of this charge in an earlier search of many sites, shapes and spins, in r²SCAN and HSE06. Its relaxation is in the meta-GGA r²SCAN, as a closed shell. That state's bonds, charges and core levels are used to choose at most three atoms, within 5.5 Å of the defect. On that structure, r²SCAN, the screened hybrid HSE06 and the GGA PBEsol give each one's binding energy as the difference of two total energies (ΔSCF), without and with a whole core hole. Its electron leaves the cell, the valence electrons relax, and the atoms and the other core electrons are held. The hole has no spin, and there is no spin–orbit coupling. Such an energy holds a constant of the PAW file, so only its shift is given, from a reference in the same supercell. Our own code aligns each cell with the perfect one by its far atoms' core levels, and takes out the potential of a charged defect's images, as Kumagai and Oba's point charges (Phys. Rev. B 89, 195205) in the crystal's calculated static permittivity. Bader charges are from critic2, with the smooth valence density summed in the whole density's basins, so they can differ from all-electron ones. The warm-ups start from neutral atoms' density, which in a charged cell draws a harmless warning from VASP's mixer (BRMIX).", "definitions": "A positive shift is to a higher binding energy. It's that between two peaks of one sample, with one Fermi level, in the limit of few defects. A defect that moves the Fermi level also moves all the peaks together, which isn't counted. A charged defect's own potential is counted, with no screening by free carriers or by a nearby defect of the other sign. The initial-state part is from the Kohn–Sham core level in the ground state, and the screening part is the rest, which is negative where the electrons screen the hole better than at the reference. The final state is the one that an SCF with a closed shell reached, and there are no satellites, widths or intensities. Few atoms lie beside a dilute defect, so a shift doesn't show that its peak could be seen. A small v is a vacancy.", "lab_check": "This method missed its lab check, whose mark was a mean miss of 25%. On 36 shifts of a host's atom with one or two known bonds changed, r²SCAN's mean miss was 0.63 eV, or 56% of the measured shifts' mean size (59% in HSE06 and 52% in PBEsol). Of the 34 that were measured at 0.3 eV or more, it gave 33 the right sign and 1 almost no shift, but it gave the smaller shift of Si–H in silicon the wrong sign. All are lines of O, C, Si, Ge or As, so no metal's line was checked, and none was measured at a lone defect in a bulk crystal. They are of the same bond at a surface, at an interface or in a film, where its strain, screening and charge differ. Our shift was too large in 13 of the 14 where our defect was charged (mostly O–H), and too small in 15 of the 22 where it was neutral. On 6 shifts between two forms of a guest, mostly in heavily doped or implanted samples, r²SCAN's mean miss was 2.55 eV (89%), with every sign right. Most of that miss is from two shifts in SiO₂ between forms of opposite charge, which it made about 2.5 times too large.", "known_error": "In our tests in r²SCAN, a cell about twice as large moved 35 shifts at 16 charged defects by a mean 0.02 eV (1.5% of their mean size) and at most 0.08, and 12 shifts at 6 neutral ones by a mean 0.04 eV (6%) and at most 0.15, at a deep defect in silicon. A cutoff of 600 eV with harder PAW files for the light elements moved 20 shifts by a mean 0.01 eV (0.7%). Like atoms' core levels in the perfect cells differ by up to 0.04 eV, and mostly by under 0.01, so a shift of under 0.1 eV means little. Searching 47 defects again, with three times the random moves, found a state that was over 0.1 eV lower at 5 of their 154 stable charges (3%), all in oxides.", "notes": ["In our tests on a few gas molecules, this PAW file for Hf, with its frozen core, made Hf 4f shifts from the HfO₂ molecule's line about 0.3 eV (19%) larger than all-electron ΔSCF's in PySCF."], "lines": [{"line": "N 1s", "atom": "N1", "which": "the defect's own N", "neighbours_in_r²SCAN": "3 O at 1.43 Å, 2 Hf at 2.26 to 2.38 Å and 1 Zr at 2.93 Å", "Bader_charge_in_r²SCAN_e": 0.34, "against": "the line of N_O(-1) in the same crystal", "shift_eV": {"r²SCAN": 9.56, "HSE06": 9.77, "PBEsol": 9.17}, "agreement_between_methods": "The three methods agree on the sign. They span 0.60 eV, or 6% of their mean size.", "parts_in_r²SCAN_eV": {"initial_state": 8.72, "screening": 0.84}, "alignment_and_images_included_in_r²SCAN_eV": 0.61, "reference_sites_in_r²SCAN": [{"neighbours": "2 Hf at 2.09 to 2.18 Å, 2 Zr at 2.10 to 2.17 Å and 4 O at 2.57 to 2.69 Å", "Bader_charge_e": -1.66}]}, {"line": "Hf 4f", "atom": "Hf6", "which": "the Hf whose bonds the defect changes most, or one of several such, which is on or near a site of its own, 2.4 Å from the nearest part of the defect", "neighbours_in_r²SCAN": "7 O at 1.98 to 2.29 Å and 1 N at 2.38 Å", "Bader_charge_in_r²SCAN_e": 2.6, "against": "the line of Hf in the perfect crystal", "shift_eV": {"r²SCAN": 0.69, "HSE06": 0.72, "PBEsol": 0.64}, "agreement_between_methods": "The three methods agree on the sign. They span 0.08 eV, or 12% of their mean size.", "parts_in_r²SCAN_eV": {"initial_state": 0.65, "screening": 0.04}, "alignment_and_images_included_in_r²SCAN_eV": 0.47, "reference_sites_in_r²SCAN": [{"neighbours": "7 O at 2.04 to 2.25 Å", "Bader_charge_e": 2.66}]}, {"line": "O 1s", "atom": "O2", "which": "the O whose bonds the defect changes most, or one of several such, which is on or near a site of its own, 1.4 Å from the nearest part of the defect", "neighbours_in_r²SCAN": "1 N at 1.43 Å, 2 Hf at 2.17 to 2.61 Å and 1 Zr at 2.39 Å", "Bader_charge_in_r²SCAN_e": -0.84, "against": "the line of O on the same kind of site in the perfect crystal", "shift_eV": {"r²SCAN": 3.56, "HSE06": 3.7, "PBEsol": 3.39}, "shift_from_the_mean_line_of_all_its_sites_eV": {"r²SCAN": 3.33, "HSE06": 3.46, "PBEsol": 3.17}, "agreement_between_methods": "The three methods agree on the sign. They span 0.31 eV, or 9% of their mean size.", "parts_in_r²SCAN_eV": {"initial_state": 3.41, "screening": 0.15}, "alignment_and_images_included_in_r²SCAN_eV": 0.48, "reference_sites_in_r²SCAN": [{"share": 0.25, "neighbours": "2 Hf at 2.12 to 2.24 Å and 2 Zr at 2.15 to 2.26 Å", "Bader_charge_e": -1.34, "shift_from_the_mean_eV": 0.21}, {"share": 0.25, "neighbours": "2 Hf at 2.13 to 2.25 Å and 2 Zr at 2.13 to 2.26 Å", "Bader_charge_e": -1.34, "shift_from_the_mean_eV": 0.23}, {"is_this_atom's": true, "share": 0.25, "neighbours": "2 Hf at 2.04 to 2.13 Å and 1 Zr at 2.17 Å", "Bader_charge_e": -1.32, "shift_from_the_mean_eV": -0.22}, {"share": 0.25, "neighbours": "2 Zr at 2.04 to 2.16 Å and 1 Hf at 2.13 Å", "Bader_charge_e": -1.32, "shift_from_the_mean_eV": -0.22}]}], "structure_in_r²SCAN": {"shape": "One N lies between the sites, with 3 O at 1.43 Å, 2 Hf at 2.26 to 2.38 Å and 1 Zr at 2.93 Å.", "largest_force_eV_per_Å": 0.03, "triplet_above_the_closed_shell_at_this_structure_and_k_point_eV": 4.53, "nearest_and_most_shifted_atoms": {"columns": "atom, x, y and z (Å from the defect's middle), Bader charge (e), and initial-state shift (eV; Hf 4f, N 1s, O 1s and Zr 3d) from its own site in the perfect crystal, or for one of the defect's own atoms from its reference", "rows": ["N1 0.000 0.000 0.000 +0.34 +8.72", "O2 -1.214 0.158 -0.731 -0.84 +3.41", "O3 -0.263 0.625 1.258 -0.87 +3.16", "O4 0.956 0.853 -0.638 -0.86 +3.10", "Hf5 1.958 -1.131 -0.099 +2.64 +0.55", "Hf6 -0.823 2.221 -0.199 +2.60 +0.65", "O7 0.346 -1.966 -1.430 -1.34 +0.53", "O8 0.535 -2.088 1.194 -1.32 +0.29", "O9 2.368 0.014 1.651 -1.31 +0.43", "Zr10 -1.127 -1.095 2.473 +2.68 +0.76", "Zr11 -1.016 -1.028 -2.793 +2.66 +0.47", "O12 -2.815 0.015 1.653 -1.31 +0.41", "O13 0.494 3.137 1.107 -1.33 +0.75", "O14 -2.128 -2.371 1.128 -1.33 +0.56", "Zr15 1.628 1.761 2.388 +2.68 +0.69", "Hf16 -0.706 -3.348 -0.141 +2.67 +0.43", "O17 -2.141 2.799 1.167 -1.32 +0.71", "O18 -2.356 2.766 -1.431 -1.33 +0.78"]}, "references": {"N_O(-1)": "One N lies on a 4-fold site of O, with 2 Hf at 2.09 to 2.18 Å, 2 Zr at 2.10 to 2.17 Å and 4 O at 2.57 to 2.69 Å. The site of O that holds N is of kind 1 of 4, which has 2 Hf at 2.12 to 2.24 Å and 2 Zr at 2.15 to 2.26 Å in the perfect crystal."}, "primitive_cell_Å": ["0.0000 5.0511 0.0000", "-0.0077 0.0000 5.0781", "5.2654 0.0000 -0.0080"], "supercell_matrix": [[-2, 1, -1], [1, -2, -1], [-1, -2, 1]], "nearest_image_Å": 12.5}, "run_times": ["r²SCAN relaxation in VASP, with core levels and a triplet's single point, 2 runs (144 to 145 atoms): 860 to 1,362 s each on 16 vCPUs (AMD EPYC).", "r²SCAN relaxation of the perfect cell in VASP, with core levels (144 atoms): 748 s on 16 vCPUs (AMD EPYC).", "r²SCAN single point in VASP, and its Bader charges in critic2, 3 runs (144 to 145 atoms): 243 to 419 s each on 16 vCPUs (AMD EPYC).", "r²SCAN single points without a core hole and with each, in VASP, from a semilocal warm-up, 4 runs (144 to 145 atoms): 438 to 1,071 s each on 16 vCPUs (AMD EPYC).", "HSE06 single point without a core hole, in VASP, from a semilocal warm-up, 3 runs (144 to 145 atoms): 1,276 to 1,847 s each on 16 vCPUs (AMD EPYC).", "HSE06 single point with a core hole, in VASP, from a semilocal warm-up, 9 runs (144 to 145 atoms): 953 to 1,476 s each on 16 vCPUs (AMD EPYC, Intel Xeon).", "PBEsol single points without a core hole and with each, in VASP, from a semilocal warm-up, 4 runs (144 to 145 atoms): 208 to 535 s each on 16 vCPUs (AMD EPYC).", "PBEsol single point without a core hole, in VASP, from a semilocal warm-up (144 atoms): 122 s on 16 vCPUs (AMD EPYC)."]}